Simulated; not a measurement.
{"formula": "Fe2Rh4Pt3", "space_group": "P-1", "property": "relaxed structure and formation energy", "method": {"name": "r²SCAN", "program": "dft", "known_error": "On magnetic metals in our tests, it missed measured formation enthalpies by 0.08 eV per atom and volumes by 2% on average. Its competing phases and elements may have used any of our builds. Put on one zero, their energies agreed within 0.13 meV per atom in nine of ten, but about one magnetic run in fifty ended in another state."}, "notes": ["A learned potential took the relaxation's first steps, and DFT finished it. No distortion of lower symmetry was looked for, except any that an order of spins or orbitals brings, so the crystal may be unstable against one.", "The values with spin–orbit coupling rest on a further run, with no atom moved and the spins started along c. All the others leave it out.", "The hull is built from a list of measured and predicted phases of these elements, in the same method. Most of those were relaxed by a learned potential and then loosely by DFT, which in a few left the potential's cell as it was.", "In our tests the cohesive energies of 22 transition metals missed by 0.4 eV per atom on average, and a compound carries its elements' errors in proportion.", "The states at the Fermi level are averaged over about 0.1 eV.", "A label such as Rh1 counts that element's sites, in the structure's order.", "The formation energy is relative to ferromagnetic bcc Fe, fcc Rh and fcc Pt.", "Our list of phases has no other structure of this formula, so none was compared.", "r²SCAN puts the magnetic metals Cr, Fe and Co too low in energy beside many of their compounds, so one that has been made can seem unstable, most of all where that element is among its competing phases. In our tests, the formation energies of CoSb, Co₂P, Zr₂Co, HfCo₂, FeGe, FeSi and Cr₃Si lay about 0.1 to 0.2 eV per atom above measured ones, but those of Pt's alloys with Cr or Fe (CrPt₃, FePt, FePt₃ and Fe₃Pt) lay about as far below.", "r²SCAN can give a metal moments that are too large, or that the real one lacks, and can choose the wrong order."], "structure": {"cell": {"a": 4.67, "b": 4.708, "c": 6.606, "alpha": 89.48, "beta": 89.15, "gamma": 60.57}, "sites": [["Fe", "2i", 0.3263, 1.0004, 0.3301], ["Rh", "2i", 0.3378, 0.3313, 1.0002], ["Rh", "2i", 0.3461, 0.6703, 0.6621], ["Pt", "1a", 0, 0, 0], ["Pt", "2i", 0.012, 0.3255, 0.6616]], "relaxed_in": "r²SCAN", "before_relaxation": {"source": "a calculated one from the Alexandria database", "space_group": "P-1", "cell": {"a": 4.708, "b": 4.736, "c": 6.656, "alpha": 89.53, "beta": 89.2, "gamma": 60.32}, "sites": [["Fe", "2i", 0.3303, 0.9988, 0.3328], ["Rh", "2i", 0.3376, 0.3298, 0.9998], ["Rh", "2i", 0.3428, 0.6678, 0.6627], ["Pt", "1a", 0, 0, 0], ["Pt", "2i", 0.0094, 0.3264, 0.662]]}}, "values": {"formation_energy_eV_per_atom": -0.139, "energy_above_hull_meV_per_atom": 77, "cohesive_energy_eV_per_atom": 5.49, "band_gap_eV": 0.0, "states_at_fermi_level_per_eV_per_atom": 1.11, "unenhanced_sommerfeld_coefficient_mJ_per_K2_per_mol_of_atoms": 2.61, "density_g_per_cm3": 14.55, "volume_Å3_per_atom": 14.06, "magnetic_order": "antiferromagnetic", "kind_of_order_is_decided_in_this_method": true, "net_moment_μB_per_formula_unit": 0.0, "formation_energy_with_spin_orbit_eV_per_atom": -0.137, "band_gap_with_spin_orbit_eV": 0.0, "states_at_fermi_level_with_spin_orbit_per_eV_per_atom": 1.09, "dimensions_of_bonding": 3, "is_polar": false, "nearest_neighbours_Å": {"Rh–Rh": 2.63, "Fe–Rh": 2.65, "Pt–Pt": 2.65, "Fe–Pt": 2.66}, "neighbours": {"Fe": "6 Rh at 2.65 to 2.75 Å, 5 Pt at 2.66 to 2.77 Å and 1 Fe at 2.79 Å [cuboctahedron]", "Rh1": "5 Rh at 2.68 to 2.75 Å, 2 Fe at 2.68 and 2.69 Å and 5 Pt at 2.69 to 2.76 Å [cuboctahedron]", "Rh2": "3 Rh (1 at 2.63, 1 at 2.69 and 1 at 2.74 Å), 4 Fe at 2.65 to 2.75 Å and 5 Pt at 2.69 to 2.75 Å [cuboctahedron]", "Pt1": "2 Fe at 2.68 Å, 8 Rh (2 at 2.69, 2 at 2.71 and 4 at 2.74 Å) and 2 Pt at 2.71 Å [cuboctahedron]", "Pt2": "2 Pt at 2.65 and 2.71 Å, 4 Fe (1 at 2.66, 2 at 2.69 and 1 at 2.77 Å) and 6 Rh at 2.69 to 2.76 Å [cuboctahedron]"}, "lowest_mixture_of_other_formulas": [{"formula": "Fe2Rh3Pt3", "space_group": "Pmmm", "share_of_atoms": 0.889, "formation_energy_eV_per_atom": -0.242, "structure_is_from": "Alexandria"}, {"formula": "Rh", "share_of_atoms": 0.111}], "energy_above_that_mixture_meV_per_atom": 77}, "run_times": {"relaxation_and_ground_state": ["The learned potential PET-OMat, first guess at the structure, which DFT may not use (9 atoms): 7 s on 4 vCPUs (AMD EPYC).", "r²SCAN single point (9 atoms, 80 k-points, spin-polarised): 24 s on 4 vCPUs (AMD EPYC).", "r²SCAN single point, 25 runs: from 10 s (9 atoms, 288 k-points, light settings) to 1.9 min (18 atoms, 396 k-points, spin-polarised) on 16 vCPUs (AMD EPYC), summing to 12 min.", "r²SCAN relaxation, 3 runs (spin-polarised): from 41 s (9 atoms, 320 k-points, 6 steps) to 77 s (18 atoms, 192 k-points, 4 steps) on 16 vCPUs (AMD EPYC), summing to 3.0 min.", "r²SCAN single point with band energies, 2 runs (18 atoms, 396 k-points, bands at 226 k-points, spin-polarised): 2.1 to 2.2 min each on 16 vCPUs (AMD EPYC).", "r²SCAN single point with density of states (18 atoms, 72 k-points, 576-point k-mesh for the density of states, spin-polarised): 82 s on 16 vCPUs (AMD EPYC).", "r²SCAN+SOC single point with density of states (18 atoms, 72 k-points, 576-point k-mesh for the density of states): 4.5 min on 16 vCPUs (AMD EPYC).", "Together these used 6.7 vCPU-hours."]}}